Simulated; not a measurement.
{"series": "As on Ga's site in GaN, at each charge, as a scatterer of heat", "what_changes": "the charge", "about": "These values are gathered from the members' own records, and the series may have further members that aren't given here. A pair of members is compared in the methods that have both. The methods disagree on it if two put it in opposite orders, each by more than any stated margin, and it's otherwise too close to tell if one is within that margin. Signs are counted likewise. A percentage is null where the mean size is within the margin. Agreement between methods doesn't show that they're right.", "quantities": [{"quantity": "the thermal resistivity that 1e20 defects per cm³ add at 300 K, in m K/kW", "methods_and_checks": ["Each value is from VASP's force constants in that method, our T-matrix for one defect, and phono3py's Boltzmann equation, with our own sum over the three lowest branches. HSE06 and PBEsol take part of their force constants from r²SCAN, so the three aren't independent. Scattering by free carriers is left out, and for dopants that give them the measured added resistivity is typically four times r²SCAN's. For other impurities r²SCAN's is typically off by a factor of 1.6, either way. Both missed our pass mark of 1.5. Defects nearly always lower the conductivity, so the tally of signs says little here."], "members": [{"member": "a charge of +2", "r²SCAN": 1.53, "HSE06": 1.49, "PBEsol": 1.53}, {"member": "a charge of 0", "r²SCAN": 4.82, "HSE06": 4.65, "PBEsol": 5.67}], "agreement": {"all methods": {"on_each_member's_sign": {"agree": 2, "disagree": 0}, "on_each_pair's_order": {"agree": 1, "disagree": 0}}, "HSE06 against r²SCAN": {"on_each_member's_sign": {"agree": 2, "disagree": 0}, "on_each_pair's_order": {"agree": 1, "disagree": 0}, "mean_difference": -0.105, "mean_absolute_difference_as_percent_of_the_mean_size": 3.3, "mean_absolute_difference_in_changes_between_members_as_percent_of_their_mean_size": 4.0}, "PBEsol against r²SCAN": {"on_each_member's_sign": {"agree": 2, "disagree": 0}, "on_each_pair's_order": {"agree": 1, "disagree": 0}, "mean_difference": 0.425, "mean_absolute_difference_as_percent_of_the_mean_size": 13.4, "mean_absolute_difference_in_changes_between_members_as_percent_of_their_mean_size": 25.8}}}, {"quantity": "the fall in the conductivity, as a mean over directions, at 300 K with 1e20 defects per cm³, in per cent", "methods_and_checks": ["Each value is from VASP's force constants in that method, our T-matrix for one defect, and phono3py's Boltzmann equation, with our own sum over the three lowest branches. HSE06 and PBEsol take part of their force constants from r²SCAN, so the three aren't independent. Scattering by free carriers is left out, and for dopants that give them the measured added resistivity is typically four times r²SCAN's. For other impurities r²SCAN's is typically off by a factor of 1.6, either way. Both missed our pass mark of 1.5. Defects nearly always lower the conductivity, so the tally of signs says little here."], "members": [{"member": "a charge of +2", "r²SCAN": 26.6, "HSE06": 25.9, "PBEsol": 25.3}, {"member": "a charge of 0", "r²SCAN": 53.3, "HSE06": 52.2, "PBEsol": 55.6}], "agreement": {"margin": 1.0, "all methods": {"on_each_member's_sign": {"agree": 2, "disagree": 0}, "on_each_pair's_order": {"agree": 1, "disagree": 0}}, "HSE06 against r²SCAN": {"on_each_member's_sign": {"agree": 2, "disagree": 0}, "on_each_pair's_order": {"agree": 1, "disagree": 0}, "mean_difference": -0.9, "mean_absolute_difference_as_percent_of_the_mean_size": 2.3, "mean_absolute_difference_in_changes_between_members_as_percent_of_their_mean_size": 1.5}, "PBEsol against r²SCAN": {"on_each_member's_sign": {"agree": 2, "disagree": 0}, "on_each_pair's_order": {"agree": 1, "disagree": 0}, "mean_difference": 0.5, "mean_absolute_difference_as_percent_of_the_mean_size": 4.5, "mean_absolute_difference_in_changes_between_members_as_percent_of_their_mean_size": 13.5}}}, {"quantity": "the guest's mean stiffness against being moved alone, as a change in per cent from that of the atom that it replaces", "methods_and_checks": ["Each value is from VASP's force constants in that method, our T-matrix for one defect, and phono3py's Boltzmann equation, with our own sum over the three lowest branches. HSE06 and PBEsol take part of their force constants from r²SCAN, so the three aren't independent. Scattering by free carriers is left out, and for dopants that give them the measured added resistivity is typically four times r²SCAN's. For other impurities r²SCAN's is typically off by a factor of 1.6, either way. Both missed our pass mark of 1.5."], "members": [{"member": "a charge of +2", "r²SCAN": 70.0, "HSE06": 80.0, "PBEsol": 70.0}, {"member": "a charge of 0", "r²SCAN": -9.0, "HSE06": -2.0, "PBEsol": -13.0}], "agreement": {"margin": 2.0, "all methods": {"on_each_member's_sign": {"agree": 1, "disagree": 0, "too_close_to_tell": 1}, "on_each_pair's_order": {"agree": 1, "disagree": 0}}, "HSE06 against r²SCAN": {"on_each_member's_sign": {"agree": 1, "disagree": 0, "too_close_to_tell": 1}, "on_each_pair's_order": {"agree": 1, "disagree": 0}, "mean_difference": 8.5, "mean_absolute_difference_as_percent_of_the_mean_size": 21.5, "mean_absolute_difference_in_changes_between_members_as_percent_of_their_mean_size": 3.8}, "PBEsol against r²SCAN": {"on_each_member's_sign": {"agree": 2, "disagree": 0}, "on_each_pair's_order": {"agree": 1, "disagree": 0}, "mean_difference": -2.0, "mean_absolute_difference_as_percent_of_the_mean_size": 5.1, "mean_absolute_difference_in_changes_between_members_as_percent_of_their_mean_size": 5.1}}}]}